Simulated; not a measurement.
{"film": "amorphous In–Ga oxide (In:Ga = 1:5)", "defect": "an oxygen vacancy", "method": "Plane-wave PAW DFT in VASP 6.6.1, with the potentials In_d, Ga_d_GW, Zn, O and H, at 450 eV, in a periodic amorphous cell of about 72 metal atoms, made self-consistent at the one k-point (¼, ¼, ¼). Each run begins with a rough one in PBEsol, which in a charged cell gives a BRMIX warning, as it starts from neutral atoms. Every run is a single point at a structure that r²SCAN relaxed in our DFT code, in a cell that a learned potential had quenched. A defect's structure is a minimum from a search about one site. It needn't be the lowest there, nor its charge the stable one. The cell has one defect for about 100 O, and a uniform background cancels any charge. Its O are matched to the perfect film's by the least movement, which also names any vacant site, and a distance from the defect is from the nearest of that site and its H. The O K edge is the absorption of X-rays by one O's 1s electron, in the dipole approximation, as the mean of three polarisations. The cell is made self-consistent, without spin, with a whole 1s electron or half of one taken from that O and from the cell, in the meta-GGA r²SCAN or LAK. With that density held, the empty levels are found at four special k-points. A line's energy is its level, plus the cost in total energy of the whole hole in the same functional, plus one constant for each method, which puts crystalline ZnO's highest peak at 537.6 eV, the median of seven published spectra, which span 1.1 eV. Lines are Gaussians, 1 eV wide at half height, and there are no vibrations or excitations of a second electron. Everything is for 528 to 548 eV. The edge is where the cross-section first reaches 0.25 Mb, the mean energy is weighted by it, and a peak is a maximum that stands out by 3% of the highest. An initial-state shift is the depth of r²SCAN's 1s level with no hole, less the mean in the perfect cell. For that, the levels of the half of the atoms that lie furthest from the defect are aligned with the perfect cell's. The O is the hydroxyl's, or at a vacancy the one within 4 Å whose level the vacancy changes most, up or down. It's compared with the O at the same site of the perfect film. A film's spectrum would be the mean over all its O. In, Ga and Zn count as bonded to O within 2.65, 2.35 and 2.5 Å, and to H within 2.45, 2.2 and 2.25, and H to O within 1.3.", "film's_making": "The film is modelled by 8 cubic, periodic and stoichiometric cells of 180 atoms, with no surface and no hydrogen of their own. A learned potential cooled each from a melt, at 10 K/ps from 1,900 to 700 K, at no pressure. r²SCAN relaxed the cells to zero pressure, though a cube keeps a shear stress of about 1 GPa, and aged them: it put a vacancy (neutral, and +2) or a proton at each O, or a hydride beside each metal atom, relaxed, undid that and relaxed again, and kept any form that was over 0.04 eV lower with no O–O or metal–metal bond. A wider search can still find lower ones. A sputtered or ALD film isn't made so, and its structure may differ.", "known_errors": "At three sites in r²SCAN with a whole hole, a 3×3×3 mesh in place of the four k-points changed the cross-section by 1% on average, and moved the edge and peaks by at most 0.1 eV, though a faint peak can come or go. No larger cell was tried, and no second code has repeated a spectrum.", "lab_check": "Six measured peaks of crystalline β-Ga₂O₃, In₂O₃ and Mg(OH)₂ were compared with our nearest ones. On the scale that we had fixed beforehand, from the highest peaks of ZnO and MgO, r²SCAN's with a whole hole were 1.0 eV off on average, or 30% of the peaks' spacing, which misses our bar of 15%. That matched different peaks of MgO, so after seeing the spectra we set the scale here on ZnO alone. On it the miss is 0.5 eV (15%) with a whole hole in either functional, which is no fresh test. Half a hole does as well on the oxides, but gives no separate first peak in the hydroxide. The heights weren't checked, and we found no measured spectrum of a film like these or of a defect.", "series": "O K edges: oxygen vacancies in amorphous In–Ga oxide (In:Ga = 1:5)", "cell": {"name": "cell 1, site 116", "atoms_with_no_defect": "In12 Ga60 O108", "side_Å": 12.97, "film's_density_g/cm³": 5.5}, "charge": "0", "metals_about_the_vacant_site_in_the_perfect_film": "Ga4", "atoms_within_4_Å_of_the_defect_or_described_below,_by_their_numbers_in_this_cell,_xyz_in_Å": "the vacant site: 0.00 0.00 0.00; Ga 28: -1.20 0.40 0.47; Ga 31: 0.31 0.28 -1.59; O 163: -0.12 0.86 1.99; Ga 41: 0.71 -2.14 -0.20; Ga 48: 1.58 0.30 1.71; O 139: 1.50 -1.18 -1.65; O 138: 1.99 -1.37 1.01; O 103: -0.58 -2.25 1.29; O 159: -1.00 -2.02 -1.42; O 95: 1.38 1.84 -1.72; O 153: -2.79 -0.63 0.63; O 83: -2.38 1.89 0.53; O 80: 2.56 1.57 0.77; O 152: -0.78 0.57 -3.08; O 125: -0.05 3.33 0.51; Ga 59: 1.69 2.99 -0.18; In 9: -2.34 -2.60 0.08; Ga 42: -2.27 1.53 -2.65; Ga 53: -1.75 3.43 -0.22; In 1: -0.47 2.89 2.53", "O": "atom 163", "is": "the most changed O within 4 Å", "neighbours_(and_how_many_O_each_metal_has)": "Ga at 1.81 Å (4 O), Ga at 1.92 Å (3 O), In at 2.12 Å (5 O)", "from_the_defect_Å": 2.17, "in_the_perfect_film": "Ga at 1.84 Å (5 O), Ga at 1.92 Å (5 O), In at 2.07 Å (5 O)", "moved_from_there_Å": 0.41, "initial-state_shift_in_r²SCAN_eV": 0.21, "of_which_the_change_from_the_perfect_film_eV": 0.7, "absorption_in_the_perfect_film": {"cross-section_in_Mb_at_every_0.5_eV_from_528_eV": {"r²SCAN, whole hole": "0.00 0.00 0.00 0.00 0.00 0.01 0.06 0.16 0.27 0.34 0.41 0.56 0.85 1.18 1.09 0.76 0.60 0.58 0.59 0.65 0.65 0.68 0.80 0.81 0.68 0.56 0.55 0.60 0.65 0.63 0.55 0.46 0.43 0.41 0.39 0.37 0.37 0.34 0.33 0.33 0.35", "r²SCAN, half a hole": "0.00 0.00 0.00 0.00 0.01 0.03 0.09 0.20 0.30 0.33 0.34 0.42 0.70 1.02 1.09 0.95 0.78 0.68 0.72 0.74 0.72 0.81 0.92 0.91 0.78 0.70 0.69 0.73 0.79 0.82 0.71 0.60 0.56 0.51 0.49 0.47 0.43 0.40 0.38 0.41 0.42", "LAK, whole hole": "0.00 0.00 0.00 0.00 0.00 0.02 0.07 0.17 0.27 0.32 0.40 0.57 0.86 1.16 1.05 0.72 0.58 0.54 0.56 0.62 0.63 0.67 0.77 0.78 0.66 0.53 0.51 0.57 0.62 0.61 0.55 0.47 0.43 0.41 0.38 0.37 0.36 0.34 0.32 0.32 0.34"}, "peaks_in_eV_(and_Mb)": {"r²SCAN, whole hole": "534.6 (1.21), 539.3 (0.83), 542.1 (0.65)", "r²SCAN, half a hole": "534.8 (1.10), 539.2 (0.93), 542.4 (0.82)", "LAK, whole hole": "534.6 (1.18), 539.3 (0.80), 542.1 (0.63)"}, "edge_eV": {"r²SCAN, whole hole": 531.91, "r²SCAN, half a hole": 531.72, "LAK, whole hole": 531.91}, "mean_energy_eV": {"r²SCAN, whole hole": 539.0, "r²SCAN, half a hole": 539.36, "LAK, whole hole": 538.99}}, "absorption_with_the_defect": {"cross-section_in_Mb_at_every_0.5_eV_from_528_eV": {"r²SCAN, whole hole": "0.00 0.00 0.00 0.00 0.00 0.00 0.03 0.13 0.30 0.46 0.61 0.71 0.80 0.87 0.98 0.91 0.74 0.76 0.94 0.98 0.84 0.74 0.69 0.65 0.59 0.52 0.47 0.44 0.44 0.39 0.31 0.28 0.29 0.31 0.30 0.27 0.27 0.30 0.30 0.29 0.27", "r²SCAN, half a hole": "0.00 0.00 0.00 0.00 0.00 0.01 0.07 0.19 0.32 0.40 0.51 0.63 0.67 0.81 1.03 1.00 0.79 0.84 1.09 1.19 1.09 0.96 0.92 0.88 0.80 0.70 0.62 0.61 0.56 0.46 0.39 0.37 0.38 0.37 0.33 0.32 0.34 0.34 0.32 0.29 0.29", "LAK, whole hole": "0.00 0.00 0.00 0.00 0.00 0.00 0.04 0.16 0.31 0.46 0.59 0.68 0.78 0.89 0.97 0.87 0.71 0.75 0.92 0.95 0.82 0.71 0.65 0.61 0.55 0.50 0.46 0.45 0.44 0.38 0.30 0.27 0.27 0.30 0.28 0.26 0.27 0.29 0.29 0.29 0.27"}, "peaks_in_eV_(and_Mb)": {"r²SCAN, whole hole": "535.1 (0.99), 537.3 (0.99), 544.6 (0.31), 546.7 (0.30)", "r²SCAN, half a hole": "535.2 (1.07), 537.4 (1.19)", "LAK, whole hole": "535.0 (0.97), 537.3 (0.97), 544.6 (0.30)"}, "edge_eV": {"r²SCAN, whole hole": 531.85, "r²SCAN, half a hole": 531.71, "LAK, whole hole": 531.8}, "mean_energy_eV": {"r²SCAN, whole hole": 538.35, "r²SCAN, half a hole": 538.66, "LAK, whole hole": 538.32}}, "change_from_the_perfect_film_eV": {"edge": {"r²SCAN, whole hole": -0.05, "r²SCAN, half a hole": -0.01, "LAK, whole hole": -0.1}, "mean energy": {"r²SCAN, whole hole": -0.65, "r²SCAN, half a hole": -0.7, "LAK, whole hole": -0.67}}, "run_times": ["r²SCAN ground state, with core levels and field gradients, in VASP, 2 runs (179 to 180 atoms): 590 to 817 s each on 16 vCPUs (AMD EPYC, Intel Xeon).", "r²SCAN single point with a core hole, and its absorption at that density, in VASP, 2 runs (179 to 180 atoms): 2,272 to 3,070 s each on 16 vCPUs (AMD EPYC, Intel Xeon).", "r²SCAN single point with half a core hole, and its absorption at that density, in VASP, 2 runs (179 to 180 atoms): 2,460 to 3,138 s each on 16 vCPUs (AMD EPYC).", "LAK single point with a core hole, and its absorption at that density, in VASP, 2 runs (179 to 180 atoms): 2,567 to 3,089 s each on 16 vCPUs (AMD EPYC).", "LAK ground state, with core levels and field gradients, in VASP, 2 runs (179 to 180 atoms): 637 to 654 s each on 16 vCPUs (AMD EPYC, Intel Xeon)."]}